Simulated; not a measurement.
{"property": "hyperfine couplings of a paramagnetic defect, as ESR and ENDOR would see them", "host": "wurtzite GaN", "formula": "GaN", "defect": "B on a site of Ga next to B on a site of Ga", "symbol": "B_Ga–B_Ga", "charge": 1, "spin_S": "1/2", "method": "Every coupling is calculated by DFT, and not measured, in the plane-wave PAW program VASP 6.6.1 (a patched build), with the tensors as in Szász, Hornos, Marsman and Gali (Phys. Rev. B 88, 075202). Each is under its method's name: the screened hybrid HSE06; DD-PBE0, an unscreened hybrid with a share of 1/ε∞ = 0.184 of exact exchange (with ε∞ from r²SCAN in our DFT code); the meta-GGA r²SCAN; or the GGA PBEsol. With less exact exchange a trapped carrier tends to spread further. The cell has 156 sites, on r²SCAN's lattice from our DFT code, with the Γ point alone, a cutoff of 405 eV and the PAW files B, Ga_d_GW and N. The starting structure and the spin came from an earlier search over sites, shapes and spins, in r²SCAN and HSE06 in our DFT code. HSE06 relaxed it at that spin, aiming at forces under 0.05 eV/Å. Each method was then made self-consistent at that one structure and spin, from HSE06's orbitals. To show the one k-point's error, which is probably smaller in the hybrids, PBEsol was also run on a 2×2×2 Monkhorst–Pack mesh. The contact term includes VASP's perturbative term for the core's polarisation at B and N, which VASP finds with a GGA's potential in every method. It leaves out the frozen core's polarisation at Ga. The calculation is scalar-relativistic, with no spin–orbit coupling, and so has no g shift and no orbital term. It has no vibrations either. Nuclear spins, moments and abundances are from EasySpin's table, after Stone (IAEA INDC(NDS)-0658 and 0650).", "lab_check": "For nuclei other than transition-metal guests' own, the method passed its check against 73 measured couplings of 45 centres: HSE06's median error in a coupling's size was 7%, with 65 within 30%. DD-PBE0's was 7%, r²SCAN's 10% and PBEsol's 19%. HSE06's median error in 16 measured quadrupole couplings' sizes was 8%, and 58 of 71 centres had the point group of their source's model. Signs weren't checked, and many of the measured values were read from abstracts or from others' tables. Another 8 measured centres have no finished calculation.", "known_error": "In tests in HSE06 on a few centres, the largest coupling of the atom with the most spin changed by up to 7% in a cell twice as large (5 centres, in SiC, AlN, Si₃N₄ and HfO₂), by up to 3% with a higher cutoff and finer grids (9 centres), and by under 1% when relaxed further (10). In the first two of those tests, weaker couplings changed by up to 11% and 6%. All of those were at the Γ point. For five more centres in smaller cells of InGaZnO₄, In₂O₃ and ZnO, three of them at a mean-value point, the higher cutoff and finer grids changed none by over 4%. In narrower gaps the spin reaches further, and the errors are larger: for Se⁺ in Si, in PBEsol, 512 sites on a mesh changed the nearest Si's coupling by about 20%, and a weaker one by over a factor of two. Each PAW file was tested on a few small radicals or free ions, against all-electron X2C in PySCF in the same functional, with the coupling's operator by our own code. Each isotope below has VASP's error in a for the worst test with s-like spin, and for the worst with pure p or d spin, whose a comes from polarisation alone, where there was such a test. Those errors are percentages of the all-electron HSE06 value, and a positive one lies on the side away from zero. With p or d spin, much of r²SCAN's and PBEsol's difference from HSE06 in a is this error in the core's treatment, so b and the atoms' spins compare the functionals more fairly. The field gradients weren't tested in that way. Quadrupole couplings of B, Zn, Ga, Ge and In may be somewhat off. Searching 61 defects again, with three times the random moves, found a lower state at 7 of their 183 stable charges (4%).", "definitions": "Couplings are for H = S·A·I, with the state's whole spin S, and include the sign of the isotope's magnetic moment. The isotropic part a is the contact term. The axial part b is half of the dipolar principal value of largest size, so an axial tensor has a + 2b along its axis and a − b across it. At g = 2, 28.0 MHz splits a line by 1 mT. Vzz is the electric field gradient's principal value of largest size, and η is |Vxx − Vyy|/|Vzz|. In the methods other than HSE06, b and Vzz are from the principal values whose axes lie nearest to HSE06's. An atom's spin is the net spin, in electrons, of all the space that is nearer to it than to any other atom, so a vacancy's is shared among its neighbours. The parts by angular momentum are those within its PAW sphere, which misses much of a diffuse orbital and can take in some of a neighbour's. Places are in Å from the defect's middle. They and the axes are in the Cartesian frame of the primitive cell below. A small v is a vacancy.", "structure_in_HSE06": {"in_words": "One B lies 0.54 Å from a 4-fold site of Ga, with 3 N at 1.52 to 1.53 Å. One B lies on a 4-fold site of Ga, with 4 N at 1.60 to 1.66 Å. Those two atoms are 3.73 Å apart.", "atoms_as_element_x_y_z_spin": ["B -1.86 0.12 0.09 0.00", "B 1.86 -0.12 -0.09 -0.01", "N -1.49 1.43 -0.59 0.01", "N -2.81 -0.85 -0.59 0.01", "N -1.52 -0.07 1.57 0.01", "N 0.70 -1.03 -0.71 0.83", "N 1.78 1.42 -0.64 0.00", "N 3.18 -0.92 -0.64 0.08", "N 1.78 -0.12 1.57 0.00"]}, "spin_on_all_atoms_by_element": {"HSE06": {"B": -0.01, "Ga": 0.0, "N": 1.01}, "DD-PBE0": {"B": -0.01, "Ga": 0.0, "N": 1.01}, "r²SCAN": {"B": -0.02, "Ga": 0.0, "N": 1.02}, "PBEsol": {"B": 0.0, "Ga": 0.01, "N": 0.99}, "PBEsol on the mesh": {"B": 0.0, "Ga": 0.02, "N": 0.98}}, "isotopes": {"¹¹B": {"I": "3/2", "γ/2π_MHz/T": 13.663, "Q_barn": 0.04059, "natural_abundance_percent": 80.1, "tests_on_radicals": {"with s-like spin": {"all_electron_a_in_HSE06_MHz": 375, "VASP's_error_percent": {"HSE06": 1, "r²SCAN": 2, "PBEsol": 4}}, "with pure p spin": {"all_electron_a_in_HSE06_MHz": -22.0, "VASP's_error_percent": {"HSE06": 99, "r²SCAN": -81, "PBEsol": 5}}, "VASP's_error_in_b_in_HSE06_percent": 2}}, "¹⁴N": {"I": "1", "γ/2π_MHz/T": 3.078, "Q_barn": 0.02044, "natural_abundance_percent": 99.632, "tests_on_radicals": {"with s-like spin": {"all_electron_a_in_HSE06_MHz": 127, "VASP's_error_percent": {"HSE06": 2, "r²SCAN": 13, "PBEsol": 5}}, "with pure p spin": {"all_electron_a_in_HSE06_MHz": 26.2, "VASP's_error_percent": {"HSE06": 6, "r²SCAN": 67, "PBEsol": 22}}, "VASP's_error_in_b_in_HSE06_percent": 3}}, "⁶⁹Ga": {"I": "3/2", "γ/2π_MHz/T": 10.248, "Q_barn": 0.171, "natural_abundance_percent": 60.108, "tests_on_radicals": {"with s-like spin": {"all_electron_a_in_HSE06_MHz": 1783, "VASP's_error_percent": {"HSE06": -1, "r²SCAN": -3, "PBEsol": 0}}, "with pure p spin": {"all_electron_a_in_HSE06_MHz": -310, "VASP's_error_percent": {"HSE06": 22, "r²SCAN": 31, "PBEsol": 5}}, "VASP's_error_in_b_in_HSE06_percent": -2}}}, "about_the_shells": "No symmetry was imposed on the runs. The approximate point group has those of the crystal's operations that keep the nearby atoms within 0.07 Å (0.2 Å in a flexible network, if its bonds match), and the main spins and their couplings within 15%, in HSE06 or on a mesh if one was run. Spins and tensors are averaged over it, since the supercell and its k-point often have less symmetry than the defect. Where they split like nuclei by more than that, the group found is too low. A shell is the nuclei of one element that lie about as far from the defect's middle and whose principal values match within about 5% of the largest, by symmetry or by chance. Its values are their mean, and its place, neighbours and axis are those of one of them. Only the defect's own atoms, those with the most spin and the most strongly coupled are given, and none that lies nearly as close to the defect's image in the next cell. The values are for one frozen structure, whose spin can be gathered on fewer atoms than ESR finds. A real centre that hops or tunnels between like distortions shows their average, and one on another of the host's sites may differ.", "approximate_point_group": "C1", "shells": [{"nucleus": "¹¹B", "count": 1, "role": "the defect's own", "place_Å": "1.86 -0.12 -0.09", "from_the_nearest_atom_with_the_most_spin_Å": 1.6, "neighbours": "4 N at 1.60 to 1.66 Å", "spin_on_each_atom": {"HSE06": -0.012, "DD-PBE0": -0.011, "r²SCAN": -0.016, "PBEsol": -0.006, "PBEsol on the mesh": -0.006}, "spin_in_its_sphere_in_HSE06": {"s": -0.005, "p": -0.015}, "isotropic_a_MHz": {"HSE06": -22.8, "DD-PBE0": -21.6, "r²SCAN": -26.1, "PBEsol": -16.9, "PBEsol on the mesh": -17.1}, "core's_part_of_a_in_HSE06_MHz": 2.19, "axial_b_MHz": {"HSE06": 2.77, "DD-PBE0": 2.69, "r²SCAN": 2.51, "PBEsol": 2.17, "PBEsol on the mesh": 2.23}, "principal_values_in_HSE06_MHz": [-26.1, -25.0, -17.2], "axis_of_b_in_HSE06": "0.70 0.59 0.40", "quadrupole_coupling_eQVzz/h_MHz": {"HSE06": -0.26, "DD-PBE0": -0.26, "r²SCAN": -0.28, "PBEsol": -0.28, "PBEsol on the mesh": -0.28}, "η_in_HSE06": 0.25}, {"nucleus": "¹¹B", "count": 1, "role": "the defect's own", "place_Å": "-1.86 0.12 0.09", "from_the_nearest_atom_with_the_most_spin_Å": 2.92, "neighbours": "3 N at 1.52 to 1.53 Å", "spin_on_each_atom": {"HSE06": 0.002, "DD-PBE0": 0.002, "r²SCAN": -0.001, "PBEsol": 0.002, "PBEsol on the mesh": 0.003}, "spin_in_its_sphere_in_HSE06": {"p": -0.003}, "isotropic_a_MHz": {"HSE06": -0.28, "DD-PBE0": -0.17, "r²SCAN": -0.34, "PBEsol": 0.43, "PBEsol on the mesh": 0.53}, "core's_part_of_a_in_HSE06_MHz": 0.53, "axial_b_MHz": {"HSE06": 0.71, "DD-PBE0": 0.67, "r²SCAN": 0.58, "PBEsol": 0.57, "PBEsol on the mesh": 0.61}, "principal_values_in_HSE06_MHz": [1.14, -1.04, -0.94], "axis_of_b_in_HSE06": "0.90 -0.36 -0.24", "quadrupole_coupling_eQVzz/h_MHz": {"HSE06": 3.64, "DD-PBE0": 3.59, "r²SCAN": 3.59, "PBEsol": 3.34, "PBEsol on the mesh": 3.35}, "η_in_HSE06": 0.02}, {"nucleus": "¹⁴N", "count": 1, "role": "the one with the most spin in HSE06", "place_Å": "0.70 -1.03 -0.71", "neighbours": "1 B at 1.60 Å and 2 Ga at 2.00 to 2.01 Å", "spin_on_each_atom": {"HSE06": 0.831, "DD-PBE0": 0.81, "r²SCAN": 0.803, "PBEsol": 0.686, "PBEsol on the mesh": 0.699}, "spin_in_its_sphere_in_HSE06": {"s": 0.022, "p": 0.539}, "isotropic_a_MHz": {"HSE06": 33.6, "DD-PBE0": 30.6, "r²SCAN": 58.5, "PBEsol": 22.4, "PBEsol on the mesh": 22.6}, "core's_part_of_a_in_HSE06_MHz": -39.5, "axial_b_MHz": {"HSE06": 38.6, "DD-PBE0": 37.9, "r²SCAN": 37.9, "PBEsol": 31.8, "PBEsol on the mesh": 32.4}, "principal_values_in_HSE06_MHz": [111, -5.48, -4.52], "axis_of_b_in_HSE06": "0.80 -0.50 -0.34", "quadrupole_coupling_eQVzz/h_MHz": {"HSE06": 4.01, "DD-PBE0": 3.88, "r²SCAN": 3.74, "PBEsol": 2.91, "PBEsol on the mesh": 3.02}, "η_in_HSE06": 0.31}, {"nucleus": "⁶⁹Ga", "count": 1, "place_Å": "0.26 -2.88 -0.08", "from_the_nearest_atom_with_the_most_spin_Å": 2.0, "neighbours": "4 N at 1.93 to 2.00 Å", "spin_on_each_atom": {"HSE06": -0.006, "DD-PBE0": -0.005, "r²SCAN": -0.007, "PBEsol": -0.003, "PBEsol on the mesh": -0.003}, "spin_in_its_sphere_in_HSE06": {"s": -0.005, "p": -0.011, "d": 0.007}, "isotropic_a_MHz": {"HSE06": -95.8, "DD-PBE0": -92.0, "r²SCAN": -99.3, "PBEsol": -83.0, "PBEsol on the mesh": -82.6}, "axial_b_MHz": {"HSE06": -1.3, "DD-PBE0": -1.09, "r²SCAN": -1.75, "PBEsol": -1.34, "PBEsol on the mesh": -1.3}, "principal_values_in_HSE06_MHz": [-98.3, -95.7, -93.2], "quadrupole_coupling_eQVzz/h_MHz": {"HSE06": 19.0, "DD-PBE0": 18.7, "r²SCAN": 18.0, "PBEsol": 16.7, "PBEsol on the mesh": 16.9}, "η_in_HSE06": 0.41}, {"nucleus": "⁶⁹Ga", "count": 1, "place_Å": "0.25 -1.03 -2.67", "from_the_nearest_atom_with_the_most_spin_Å": 2.01, "neighbours": "4 N at 1.91 to 2.01 Å", "spin_on_each_atom": {"HSE06": -0.004, "DD-PBE0": -0.004, "r²SCAN": -0.006, "PBEsol": -0.001, "PBEsol on the mesh": -0.001}, "spin_in_its_sphere_in_HSE06": {"s": -0.005, "p": -0.011, "d": 0.008}, "isotropic_a_MHz": {"HSE06": -89.0, "DD-PBE0": -85.4, "r²SCAN": -93.8, "PBEsol": -77.8, "PBEsol on the mesh": -77.4}, "axial_b_MHz": {"HSE06": -2.92, "DD-PBE0": -2.77, "r²SCAN": -3.26, "PBEsol": -2.65, "PBEsol on the mesh": -2.64}, "principal_values_in_HSE06_MHz": [-94.9, -89.0, -83.2], "quadrupole_coupling_eQVzz/h_MHz": {"HSE06": 18.7, "DD-PBE0": 18.3, "r²SCAN": 17.4, "PBEsol": 15.6, "PBEsol on the mesh": 16.0}, "η_in_HSE06": 0.64}, {"nucleus": "⁶⁹Ga", "count": 1, "place_Å": "4.91 -0.11 -0.08", "from_the_nearest_atom_with_the_most_spin_Å": 4.36, "neighbours": "4 N at 1.93 to 1.99 Å", "spin_on_each_atom": {"HSE06": 0.013, "DD-PBE0": 0.013, "r²SCAN": 0.014, "PBEsol": 0.016, "PBEsol on the mesh": 0.017}, "spin_in_its_sphere_in_HSE06": {"s": 0.002, "p": 0.011, "d": 0.002}, "isotropic_a_MHz": {"HSE06": 37.5, "DD-PBE0": 37.8, "r²SCAN": 40.3, "PBEsol": 37.0, "PBEsol on the mesh": 39.5}, "axial_b_MHz": {"HSE06": 7.3, "DD-PBE0": 7.85, "r²SCAN": 8.28, "PBEsol": 9.61, "PBEsol on the mesh": 9.91}, "principal_values_in_HSE06_MHz": [52.1, 30.2, 30.1], "axis_of_b_in_HSE06": "0.81 0.48 0.34", "quadrupole_coupling_eQVzz/h_MHz": {"HSE06": 8.96, "DD-PBE0": 9.19, "r²SCAN": 9.11, "PBEsol": 9.61, "PBEsol on the mesh": 9.79}, "η_in_HSE06": 0.86}, {"nucleus": "¹⁴N", "count": 1, "place_Å": "3.18 -0.92 -0.64", "from_the_nearest_atom_with_the_most_spin_Å": 2.49, "neighbours": "1 B at 1.64 Å and 3 Ga at 1.99 to 2.01 Å", "spin_on_each_atom": {"HSE06": 0.079, "DD-PBE0": 0.083, "r²SCAN": 0.087, "PBEsol": 0.1, "PBEsol on the mesh": 0.1}, "spin_in_its_sphere_in_HSE06": {"s": 0.007, "p": 0.055}, "isotropic_a_MHz": {"HSE06": 16.9, "DD-PBE0": 16.3, "r²SCAN": 18.6, "PBEsol": 14.7, "PBEsol on the mesh": 14.5}, "core's_part_of_a_in_HSE06_MHz": -3.96, "axial_b_MHz": {"HSE06": 4.17, "DD-PBE0": 4.41, "r²SCAN": 4.63, "PBEsol": 5.12, "PBEsol on the mesh": 5.12}, "principal_values_in_HSE06_MHz": [25.3, 12.8, 12.7], "axis_of_b_in_HSE06": "0.99 0.12 0.09", "quadrupole_coupling_eQVzz/h_MHz": {"HSE06": 0.9, "DD-PBE0": 0.91, "r²SCAN": 0.91, "PBEsol": 0.93, "PBEsol on the mesh": 0.91}, "η_in_HSE06": 0.38}, {"nucleus": "⁶⁹Ga", "count": 1, "place_Å": "3.34 -2.84 -0.08", "from_the_nearest_atom_with_the_most_spin_Å": 3.26, "neighbours": "4 N at 1.94 to 2.00 Å", "spin_on_each_atom": {"HSE06": -0.002, "DD-PBE0": -0.002, "r²SCAN": -0.002, "PBEsol": -0.001, "PBEsol on the mesh": -0.001}, "spin_in_its_sphere_in_HSE06": {"s": -0.001, "p": -0.001}, "isotropic_a_MHz": {"HSE06": -9.25, "DD-PBE0": -9.29, "r²SCAN": -11.4, "PBEsol": -12.8, "PBEsol on the mesh": -12.4}, "axial_b_MHz": {"HSE06": 0.66, "DD-PBE0": 0.65, "r²SCAN": 0.71, "PBEsol": 0.59, "PBEsol on the mesh": 0.62}, "principal_values_in_HSE06_MHz": [-10.3, -9.54, -7.94], "axis_of_b_in_HSE06": "0.91 -0.34 0.24", "quadrupole_coupling_eQVzz/h_MHz": {"HSE06": 7.42, "DD-PBE0": 7.44, "r²SCAN": 7.28, "PBEsol": 7.35, "PBEsol on the mesh": 7.36}, "η_in_HSE06": 0.75}], "agreement_between_methods": {"about": "Each is against HSE06. The overlap is 1 − Σ|s − s′|/Σ(|s| + |s′|) over all atoms, and is 1 where their spins are the same. The counts and the mean are over the shells above that have a principal value of 5 MHz or more in HSE06, and the mean is of the changes' sizes, in the principal value whose axis lies nearest to that of HSE06's largest.", "DD-PBE0": {"overlap_of_the_atoms'_spins": 0.98, "shells_with_the_same_sign_of_a": "7 of 7", "same_strongest_shell": true, "mean_change_in_the_largest_principal_value_percent": 3}, "r²SCAN": {"overlap_of_the_atoms'_spins": 0.96, "shells_with_the_same_sign_of_a": "7 of 7", "same_strongest_shell": true, "mean_change_in_the_largest_principal_value_percent": 12}, "PBEsol": {"overlap_of_the_atoms'_spins": 0.86, "shells_with_the_same_sign_of_a": "7 of 7", "same_strongest_shell": true, "mean_change_in_the_largest_principal_value_percent": 16}}, "host_crystal": {"space_group": "P6_3mc", "primitive_cell_Å": ["3.1839 0.0000 0.0000", "-1.5920 2.7574 0.0000", "0.0000 0.0000 5.1846"], "supercell_matrix": [[3, -1, 1], [-2, -3, 2], [1, -2, -2]], "nearest_image_Å": 12.6}, "run_times": ["a rough start in PBEsol or PBEsol+U, an HSE06 relaxation, and the couplings in HSE06 and then in the three other methods, and in PBEsol on a mesh, in VASP (156 atoms): 7,834 s on 32 vCPUs (AMD EPYC)."]}